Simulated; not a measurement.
{"what": "the Al 2p, O 1s and N 1s XPS lines at a defect", "defect": "Al in place of Hf", "place": "3.2 Å from the electrode's outer plane at interface 1, in the monoclinic HfO₂", "stack": "monoclinic HfO₂(001) between TaN(001) electrodes", "series": ["XPS lines: Al in place of the oxide's cation at the interface, for monoclinic HfO₂ between electrodes, by the electrode"], "model": "The clean cell has 310 atoms and an area of 132 Å², with sides of 11.5 and 11.6 Å. It repeats the electrode and the oxide with no vacuum, so it's a shorted capacitor with two interfaces, whose outer planes of metal are 19.0 Å apart. The electrode is 5 atomic planes of stoichiometric rock-salt TaN(001). It's strained by +3.4% and +2.0% in the plane, to fit the oxide, which has r²SCAN's lattice. The oxide has its exact formula, with no further oxygen for the electrode. From interface 1 to 2, its planes of 10 cations have 12, 18, 20, 20, 20, 19 and 11 O atoms before, between and after them. The electrode has drawn O outwards, so that the oxide's outer layers are rebuilt and have O vacancies of their own. The learned potential PET-MAD annealed its faces from 2200 K, with springs that kept the electrode whole and the layers from mixing. r²SCAN took the lowest of 2 such stacks, tried 28 local disturbances on it (none of the last round lowered it by over 0.06 eV), and relaxed its atoms and period. It is one model, and a real interface has many structures. ", "method": "XPS binding energies by ΔSCF in VASP 6.6.1, with plane waves to 420 eV and PAW potentials, in the meta-GGA r²SCAN, the meta-GGA LAK and the GGA PBEsol, each self-consistent. A binding energy is the total energy with one core electron taken from one atom, less the ground state's, with the atoms held. The valence electrons relax about the hole. The hole is spherical and has no spin, and the other core electrons are frozen, so there are no multiplets, spin–orbit splittings, satellites or widths. The structures were relaxed beforehand in our DFT code's r²SCAN. The runs have the one k-point (¼, ¼, 0), 0.2 eV of Gaussian smearing and no spin. The electron goes to the Fermi level, so the cell stays neutral. The hole's periodic images are removed by this study's own model of a Gaussian charge between grounded plates, with the oxide's calculated optical permittivity. The metal's electrons screen the hole, partly on its own atom, whose gain is counted in the bands within about 1 eV of the Fermi level. Holes are made only in the metal and within about 5.5 Å of it, since in so small a cell a further one and its images can pull the oxide's conduction band down to the Fermi level. The defect has the lowest form that a search found near its site, from starts that were built by rule or proposed by learned potentials. It's named as it was built, and its bonds show what it became. Only a few of the added and near atoms have a hole. Most near ones were picked for a bond to an added atom or for the largest change of their potential in our DFT code, so they aren't typical. The Fermi level sets its charge. Its own images are removed by that model too, with the static permittivity and a charge that is fitted to the far atoms' levels. The PAW files are Al_GW, Hf_sv_GW, N, O and Ta_sv_GW. Where mixing didn't settle, a run went on by direct minimisation, and any error from FEXCP is that first try's.", "known_errors": "Against measurements, this study's HSE06 values (r²SCAN's at metals) were off on average by 0.32 eV (28.4%) in 55 shifts of atoms at interfaces or defects (with the right sign in 50 of the 51 of 0.3 eV or more), 0.33 eV (12.1%) in 16 shifts between layers (with the right sign in 16 of the 16 of 0.3 eV or more) and 0.42 eV (42% of a typical shift of 1 eV) in 38 lines counted from another element's or from a metal's Fermi level. Our marks are 25% with nine right signs in ten for each of the first two groups, and 0.5 eV for the third. By those, the first misses. Without GeO₂'s values, whose miss led us to change Ge's PAW file, the first group was 0.29 eV (26.6%) off, and the first misses. 49 more measured values have no calculated one. A measured peak's assignment to a bonding is itself often inferred, and some were measured on another shell, as Ga's and Ge's 3d. Of the shifts in the first two groups, O's 12 were 0.50 eV (32.1%) off. As a test of the frozen core, HSE06's shifts between gas molecules were set against all-electron ΔSCF in PySCF: Al 2p was, on average over 2 shifts, 0.15 eV (12%) off; O 1s was, on average over 15 shifts, 0.02 eV (1%) off; N 1s was, on average over 5 shifts, 0.07 eV (2%) off. The oxide's binding energies include this model's interface dipole, and are probably too high: against 18 measurements, such stacks' barriers for electrons in our DFT code's HSE06 were 0.8 eV off on average (25%) with oxidised interfaces and 1.3 eV (42%) with stoichiometric ones, mostly too low. In r²SCAN, in two stacks on Ru, a 4 × 4 mesh of k-points lowered the metal's line by 0.12 to 0.13 eV, which can be most of a metal atom's shift, and six of the oxide's by up to 0.06 eV (6% of a shift of 1 eV). In four stacks, twice the area moved eight of the oxide's lines by −0.07 to +0.12 eV. It raised most those whose hole draws part of an electron into the oxide, as happens where the barrier is low. ", "notes": ["With the defect, Al311 lies 1.4 Å from the site of Hf141, on which it was put; 5 bonds beyond the defect's own atoms have formed or broken, so the changes include a rearrangement of the stack.", "The electrode has drawn O outwards, so that the oxide's outer layers are rebuilt and have O vacancies of their own. "], "conventions": "A shift is positive where the binding energy is higher, and counts from a layer's mean line in the clean stack: O 1s from that of the monoclinic HfO₂(001) and N 1s from that of the electrode. A mean line is that of the layer's regular inner atoms, with their mean initial state and the mean screening of up to three of them. In the oxide they are those 3 to 5.5 Å from the metal, which screens them more than it would a thick film, and so unevenly that this zero is uncertain by a few tenths of an eV. A shift's initial-state part is that of the core's Kohn–Sham level in the ground state, and its final-state part is the rest, which comes from how the hole is screened. Each binding energy is calculated as a difference from the same line in a gas, and put on an absolute scale by the measured Al 2p at 79.33 eV in Al(C₅H₇O₂)₃ (as given in Schaaf, Lawrence Berkeley Laboratory preprint LBL-4176, 1975, on an old scale that is probably about 0.2 eV low), O 1s at 539.9 eV in H₂O (as given in Huang, J. Chem. Theory Comput., 20, 7990, 2024) and N 1s at 405.56 eV in NH₃ (as given in Huang, J. Chem. Theory Comput., 20, 7990, 2024). A shift uses no measured value. Bader charges are our DFT code's, in r²SCAN, without the hole. Atoms keep their numbers in the clean stack. A depth counts from the plane that divides two layers, which an interface's own atoms can lie on either side of. Added atoms follow the last. A change is an atom's binding energy with the defect, less its own in the clean stack. Places in Å count from the defect's centre, with z across the layers.", "mean_lines_of_the_clean_stack": [{"line": "N 1s", "layer": "electrode", "inner_atoms": 13, "of_which_a_hole_counts_in_the_mean": 1, "shift_eV": "the zero", "N 1s binding energy from the Fermi level, eV": {"r²SCAN": 397.71, "LAK": 397.64, "PBEsol": 398.01}, "standard_deviation_of_their_initial_state_shifts_in_PBEsol_eV": 0.23}, {"line": "O 1s", "layer": "monoclinic HfO₂(001)", "inner_atoms": 36, "of_which_a_hole_counts_in_the_mean": 3, "shift_eV": "the zero", "O 1s binding energy from the Fermi level, eV": {"r²SCAN": 531.67, "LAK": 531.7, "PBEsol": 531.68}, "standard_deviation_of_their_initial_state_shifts_in_PBEsol_eV": 0.31, "part of the line that is screening by the other layers, in the continuum model, eV": -0.33}], "the_same_atoms_in_the_clean_stack": [{"atom": "O131", "place": "2.0 Å into the monoclinic HfO₂(001) from the electrode's outer plane at interface 1", "bonds_angstrom": {"Hf146": 2.035, "Ta118": 2.066, "Hf141": 2.19}, "bond_angles_degrees": [104, 116, 134], "bader_charge": -1.36, "O 1s shift, eV": {"r²SCAN": -0.3, "LAK": -0.29, "PBEsol": -0.26}, "parts_of_PBEsol's_shift_eV": {"initial_state": -0.14, "final_state": -0.12}, "O 1s binding energy from the Fermi level, eV": {"r²SCAN": 531.37, "LAK": 531.41, "PBEsol": 531.41}, "its_gain_of_electrons_with_the_hole_in_r²SCAN": 0.0}, {"atom": "N113", "place": "0.3 Å outside the electrode's outer plane at interface 1", "bonds_angstrom": {"Ta124": 2.106, "Ta118": 2.165, "Hf141": 2.228, "Ta117": 2.318, "Ta95": 2.33, "Ta125": 2.489}, "bader_charge": -1.78, "N 1s shift, eV": {"r²SCAN": 0.47, "LAK": 0.5, "PBEsol": 0.42}, "parts_of_PBEsol's_shift_eV": {"initial_state": 0.26, "final_state": 0.16}, "N 1s binding energy from the Fermi level, eV": {"r²SCAN": 398.18, "LAK": 398.13, "PBEsol": 398.43}}], "with_the_defect": [{"place": "3.2 Å into the monoclinic HfO₂(001) from the electrode's outer plane at interface 1", "new_bonds_angstrom": {"O131–Hf143": 2.2, "O140–Al311": 1.83, "O155–Al311": 1.79, "O161–Al311": 1.87, "O164–Hf178": 2.24}, "broken_bonds_angstrom": {"Hf149–O169": 3.02, "Hf150–O165": 2.93, "O164–Hf179": 3.78}, "atoms_with_a_hole": [{"atom": "Al311", "which": "added", "place": "3.2 Å into the monoclinic HfO₂(001) from the electrode's outer plane at interface 1", "bonds_angstrom": {"O155": 1.786, "O140": 1.831, "O161": 1.868}, "bond_angles_degrees": [104, 109, 129], "bader_charge": 1.74, "Al 2p binding energy from the Fermi level, eV": {"r²SCAN": 74.61, "LAK": 74.66, "PBEsol": 74.66}, "its_gain_of_electrons_with_the_hole_in_r²SCAN": 0.02}, {"atom": "O131", "which": "3.7 Å from the defect's centre", "place": "1.8 Å into the monoclinic HfO₂(001) from the electrode's outer plane at interface 1", "bonds_angstrom": {"Hf146": 1.996, "Ta118": 2.02, "Hf143": 2.203}, "bond_angles_degrees": [102, 117, 121], "bader_charge": -1.32, "O 1s shift, eV": {"r²SCAN": -0.67, "LAK": -0.65, "PBEsol": -0.61}, "parts_of_PBEsol's_shift_eV": {"initial_state": -0.54, "final_state": -0.07}, "O 1s binding energy from the Fermi level, eV": {"r²SCAN": 531.0, "LAK": 531.05, "PBEsol": 531.06}, "its_gain_of_electrons_with_the_hole_in_r²SCAN": 0.0, "change_eV": {"r²SCAN": -0.37, "LAK": -0.36, "PBEsol": -0.35}, "parts_of_PBEsol's_change_eV": {"initial_state": -0.4, "final_state": 0.05}}, {"atom": "N113", "which": "3.5 Å from the defect's centre", "place": "in the electrode's outer plane at interface 1", "bonds_angstrom": {"Ta124": 2.019, "Ta118": 2.063, "Ta95": 2.246, "Ta117": 2.305, "Ta125": 2.461}, "bader_charge": -1.68, "N 1s shift, eV": {"r²SCAN": -0.02, "LAK": 0.01, "PBEsol": -0.06}, "parts_of_PBEsol's_shift_eV": {"initial_state": -0.15, "final_state": 0.09}, "N 1s binding energy from the Fermi level, eV": {"r²SCAN": 397.69, "LAK": 397.64, "PBEsol": 397.95}, "change_eV": {"r²SCAN": -0.49, "LAK": -0.49, "PBEsol": -0.47}, "parts_of_PBEsol's_change_eV": {"initial_state": -0.41, "final_state": -0.06}}], "near_atoms_angstrom": {"Al311": [0.0, 0.0, 0.0], "O155": [0.99, 1.02, -1.08], "O140": [-0.61, -1.34, -1.09], "O161": [-0.95, 1.1, 1.17], "Hf150": [0.29, -2.81, -0.01], "O156": [-2.57, -0.88, 1.17], "Hf175": [0.36, 2.11, 2.34], "O185": [0.94, 0.31, 3.07], "O170": [-0.03, -2.56, 2.06], "Hf179": [1.6, -1.56, 2.59], "N113": [-1.43, 0.6, -3.09], "Ta117": [0.84, 0.95, -3.22], "O134": [3.2, -0.76, -1.18], "Hf149": [3.13, 1.3, -0.85], "Ta124": [-0.93, -1.35, -3.19], "N112": [1.2, -1.24, -3.31], "O131": [-2.2, 2.7, -1.37]}, "PBEsol's initial-state changes of the near atoms' lines, with no hole, eV": {"O155 1s": -0.23, "O140 1s": 0.04, "O161 1s": -0.18, "Hf150 4f": -0.52, "O156 1s": -0.32, "Hf175 4f": -0.15, "O185 1s": 0.09, "O170 1s": -0.2, "Hf179 4f": -0.02, "N113 1s": -0.41, "Ta117 4f": 0.02, "O134 1s": 0.2, "Hf149 4f": -0.11, "Ta124 4f": -0.07, "N112 1s": 0.03, "O131 1s": -0.4}}], "agreement_of_the_functionals_on_the_changes": {"margin": 0.1, "all methods": {"on_each_atom's_sign": {"agree": 2, "disagree": 0}, "on_each_pair's_order": {"agree": 1, "disagree": 0}}, "LAK against r²SCAN": {"on_each_atom's_sign": {"agree": 2, "disagree": 0}, "on_each_pair's_order": {"agree": 1, "disagree": 0}, "mean_difference": 0.005, "mean_absolute_difference_as_percent_of_the_mean_size": 1.2, "mean_absolute_difference_in_changes_between_atoms_as_percent_of_their_mean_size": 8.3}, "PBEsol against r²SCAN": {"on_each_atom's_sign": {"agree": 2, "disagree": 0}, "on_each_pair's_order": {"agree": 1, "disagree": 0}, "mean_difference": 0.02, "mean_absolute_difference_as_percent_of_the_mean_size": 4.7, "mean_absolute_difference_in_changes_between_atoms_as_percent_of_their_mean_size": 0.0}}, "median minutes for one hole on 32 CPUs, with each functional starting from the last one's orbitals": {"PBEsol": 16.6, "r²SCAN": 8.8, "LAK": 12.7}, "run_times": ["single points of the ground state in VASP, in PBEsol, then r²SCAN, then LAK, 2 runs (310 atoms): 1,639 to 1,865 s each on 32 vCPUs (AMD EPYC, Intel Xeon).", "single points with a core hole in VASP, in PBEsol, then r²SCAN, then LAK, 9 runs (310 atoms): 1,297 to 3,888 s each on 32 vCPUs (AMD EPYC, Intel Xeon)."]}